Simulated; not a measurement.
{"formula": "NH4In(HPO3)2", "space_group": "P6_3mc", "property": "surface energy and band edges", "of": {"face": "(1 0 -1 3)", "terminations": ["O (out of HO), with HPO3 (out of HPO5) at 1.42 Å, H at 1.94 Å, NH2O2 (out of NH2PO2) at 2.10 Å, 2 H at 2.33 Å, In at 2.49 Å, NP at 2.68 Å, PO2 (out of PO3) at 2.89 Å, HIn at 3.05 Å, O (out of HO) at 3.19 Å and 2 H at 3.27 Å beneath it as cut", "H (out of HO), with O (out of PO3) at 0.34 Å, P (out of NH2PO2) at 1.03 Å, 2 O (out of HPO5) at 1.82 Å, H at 2.40 Å, H at 2.66 Å, O at 2.79 Å, 3 H (out of H3O) at 3.12 Å and HIn at 3.32 Å beneath it as cut"]}, "method": {"name": "r²SCAN+rVV10 on a slab", "program": "dft"}, "notes": ["The cut isn't flat, but goes round some atoms.", "The cut breaks 3.8 In–O (2.11 to 2.15 Å) bonds per nm², besides 11.4 H···O (2.20 to 2.31 Å) hydrogen bonds, for the two new faces together.", "The slab's two sides differ, so its energy and stress are their means, and any pair of numbers is in the order of the terminations.", "The slab is bare and stoichiometric. A learned potential (PET-OMat) chose its cut.", "The remaining notes are on the crystal's structure and ground state.", "The gap in r²SCAN+rVV10 is typically 20 to 30% too narrow, by our tests."], "caution": "Some of these results are doubtful; see the notes after them.", "structure": {"cell": {"a": 5.456, "c": 13.004}, "sites": [["N", "2b", "1/3", "2/3", 0], ["H", "2a", 0, 0, 0.2439], ["H", "2b", "1/3", "2/3", 0.4384], ["H", "2b", "1/3", "2/3", 0.9214], ["H", "6c", 0.4354, 0.5646, 0.0266], ["In", "2b", "1/3", "2/3", 0.7013], ["P", "2a", 0, 0, 0.1364], ["P", "2b", "1/3", "2/3", 0.3307], ["O", "6c", 0.1542, 0.8458, 0.5996], ["O", "6c", 0.4886, 0.5114, 0.2998]], "relaxed_in": "r²SCAN+rVV10", "starting_structure": "a measured one from the Crystallography Open Database", "slab": {"atoms": 192, "thickness_A": 19.2, "surface_cell": {"a": 5.46, "b": 19.43, "gamma": 81.9}}}, "values": {"mean_surface_energy_J_per_m2": null, "ionisation_energy_eV": null, "electron_affinity_eV": null}, "ground_state": {"method": "r²SCAN+rVV10", "program": "dft", "energy_above_hull_meV_per_atom": 12, "magnetic_order": "none"}, "notes_on_the_results": {"notes": ["As cut, the slab has an electric field inside, from a polar cut or from charge that passes between its sides, and it wasn't relaxed. Another termination of this face needn't have one. Such a field tilts a slab's levels, and makes its energy depend on its thickness. So its figures are unreliable, and none is given as a value."], "on_the_method": {"known_error": "None applies, since it gives no value."}}, "run_times": {"this_property": ["The learned potential PET-OMat, first guess at the structure, which DFT may not use (32 atoms): 9 s on 4 vCPUs (Intel Xeon).", "The learned potential PET-OMat, screening and relaxations of candidate slabs, 8 runs: from 5.1 min (at most 128 atoms, 1 face) to 28 min (at most 200 atoms, 5 faces) on 16 vCPUs (AMD EPYC), summing to 1.8 h.", "r²SCAN+rVV10 single point, 22 runs: from 14 s (96 atoms, 3 k-points, cell with vacuum) to 7.4 min (192 atoms, 30 k-points, cell with vacuum) on 16 vCPUs (AMD EPYC), summing to 47 min.", "r²SCAN+rVV10 single point, 6 runs (32 atoms): from 12 s (54 k-points) to 44 s (64 k-points) on 4 vCPUs, summing to 3.0 min.", "r²SCAN+rVV10 relaxation in a fixed cell, 6 runs (cell with vacuum): from 42 s (96 atoms, 6 k-points, 8 steps) to 2.4 min (192 atoms, 4 k-points, 11 steps) on 16 vCPUs (AMD EPYC), summing to 8.7 min.", "r²SCAN+rVV10 single point with band energies, 3 runs (cell with vacuum): from 2.1 min (160 atoms, 8 k-points, bands at 18 k-points) to 2.7 min (192 atoms, 6 k-points, bands at 12 k-points) on 16 vCPUs (AMD EPYC), summing to 7.2 min.", "r²SCAN+rVV10 single point with band energies (32 atoms, 32 k-points, bands at 1 k-point): 13 s on 4 vCPUs (AMD EPYC).", "HSE06 single point (32 atoms, 32 k-points): 26 s on 16 vCPUs (AMD EPYC).", "HSE06 single point, 2 runs (96 atoms, 3 k-points, cell with vacuum): 76 to 89 s each on 16 vCPUs (AMD EPYC).", "Together these used 47 vCPU-hours.", "These runs were for 8 cuts of its faces together."]}}